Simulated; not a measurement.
{"formula": "Cs2NiCl6", "space_group": "Fm-3m", "property": "orbital make-up of the electronic states", "method": {"name": "r²SCAN+U+rVV10 (U = 2.4 eV on Ni), with Löwdin's projections of the states", "program": "our DFT code", "known_error": "In our tests on eleven compounds of Cr to Ni, VASP's U, which acts on other orbitals than our DFT code's, gave the d states 1 to 9 points more of the valence edge, in one made the lowest empty state another band's, and moved the d states' centre up by up to 0.4 eV and the anion's p down by up to 0.6 in the five where those were compared, while another choice of orbitals often changes a share by 10 to 60% of itself."}, "notes": ["Our DFT code projects the states on free atoms' orbitals, made orthogonal by Löwdin's method, and our own script averages over energy, so counts and shares are approximate.", "A shell's centre is the mean energy of the middle 80% of its filled states, over all its element's atoms, and its marks are the means around their 10% and 90% points. Its count includes its share of the bonds, so a formally empty shell has one too.", "Energies are from the valence-band top, and states are counted down to −12 eV, or −17 for Cs 5p and Cl 3p. A shell may have gaps between its marks, so its centre is a mean and needn't be a level. Weight in a distant band can pull a mark far out, and the centre too.", "The U lowers the filled states of the shell that it acts on and raises the empty ones, so these figures depend on its size.", "The shares of the highest filled and the lowest empty state are means over any states that are degenerate with them. Those within 0.3 eV can differ, since a flatter band nearby can outweigh that state.", "The rest of the states lies in shells that aren't named, such as most elements' outer s, or in no orbital, as between the atoms. Most metals' empty p shells aren't projected on, so their neighbours' counts and shares take in part of that weight.", "The empty d shell of Cs isn't projected on, so the other atoms' shares take in part of that weight.", "These states are calculated without spin–orbit coupling, which would split Cs 5p.", "The remaining notes are on the crystal's structure and ground state.", "In a compound of low-spin Fe, Co or Ni without moments, the gap in r²SCAN+U+rVV10 can be too wide as well as too narrow."], "values": {"filled_shells": {"Cs 5p": {"electrons_per_atom": 6.0, "centre_eV": -5.68, "lower_mark_eV": -5.8, "upper_mark_eV": -4.9}, "Ni 3d": {"electrons_per_atom": 8.3, "centre_eV": -3.53, "lower_mark_eV": -4.0, "upper_mark_eV": -1.3}, "Cl 3p": {"electrons_per_atom": 5.5, "centre_eV": -1.47, "lower_mark_eV": -3.8, "upper_mark_eV": -0.3}}, "shares_within_0.3_eV_of_the_valence_band_top_percent": {"Cl 3p": 99, "the rest": 1}, "shares_within_0.3_eV_of_the_conduction_band_bottom_percent": {"Cl 3p": 56, "Ni 3d": 41, "the rest": 3}, "shares_of_the_highest_filled_state_percent": {"Cl 3p": 100}, "shares_of_the_lowest_empty_state_percent": {"Cl 3p": 53, "Ni 3d": 44, "the rest": 3}}, "structure": {"cell": {"a": 10.038}, "sites": [["Cs", "8c", 0.25, 0.25, 0.25], ["Ni", "4a", 0, 0, 0], ["Cl", "24e", 0.223, 0, 0]], "relaxed_in": "r²SCAN+U+rVV10 (U = 2.4 eV on Ni)", "starting_structure": "a calculated one from the Alexandria database"}, "ground_state": {"method": "r²SCAN+U+rVV10", "program": "our DFT code", "energy_above_hull_meV_per_atom": 89, "magnetic_order": "none"}, "notes_on_the_results": {"notes": ["The highest energy at which Cs 5p holds most of the states is −5.49 eV, and the next band begins 0.95 eV above that."]}, "run_times": {"this_property": ["Our DFT code, r²SCAN+U+rVV10 single point with density of states (9 atoms, 5×5×5 k-mesh, 10×10×10 k-mesh for the density of states): 14 s on 16 vCPUs (Intel Xeon)."]}}